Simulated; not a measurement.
{"formula": "BN", "space_group": "P6_3/mmc", "property": "refractive index and optical absorption", "method": {"name": "r²SCAN+rVV10 by independent particles, moved to HSE06's gap, without excitons, local fields, phonons or spin–orbit coupling", "program": "dft", "known_error": "In our tests on 54 crystals with direct gaps over 1.2 eV, it missed the refractive index measured below the gap by 3% on average, while Abbe numbers were about a quarter too high, and absorption near the edge was often only half the measured."}, "notes": ["Local fields would lower the index and the absorption most for light polarised perpendicular to its layers. In our tests on four layered semiconductors, that index less the one within the layers was 0.2 to 0.6 too high, so a large birefringence may be half the real one, and a small one many times too small or of the wrong sign.", "Coordinates of k are in the reciprocal axes of the conventional cell.", "The remaining notes are on the crystal's structure and ground state.", "The gap in r²SCAN+rVV10 is typically 20 to 30% too narrow, by our tests."], "structure": {"cell": {"a": 2.499, "c": 7.005}, "sites": [["B", "2c", "1/3", "2/3", 0.25], ["N", "2b", 0, 0, 0.25]], "relaxed_in": "r²SCAN+rVV10", "starting_structure": "a calculated one from the Materials Project"}, "values": {"refractive_index_at_long_wavelengths": 1.88, "electronic_permittivity": 3.54, "refractive_index_at_589_nm": 1.92, "refractive_index_at_589_nm_by_polarisation": {"across c": 2.05, "along c": 1.62}, "birefringence_at_long_wavelengths": 0.403, "birefringence_at_589_nm": 0.438, "abbe_number": 34, "onset_of_direct_absorption_at_1_per_μm_eV": 5.42, "onset_above_band_gap_eV": 0.66, "onset_of_direct_absorption_at_10_per_μm_eV": 5.92, "direct_absorption_at_589_nm_per_μm": 0, "efficiency_of_an_ideal_solar_cell_0.5_μm_thick_by_direct_absorption_percent": 0.0}, "measured": ["Measured: electronic permittivity 4.95 (hexagonal, along a).", "Measured: electronic permittivity 4.87 (hexagonal, in the basal plane, Lorentz oscillator parameters from literature infrared data).", "Measured: electronic permittivity 2.86 (hexagonal (hBN), along c, optical measurements).", "Measured: refractive index 1.952 (3-coordinated, at 589 nm, mean over crystal directions).", "Measured: refractive index 2.2 (hexagonal, in the basal plane, nominally at 540-590 nm).", "Measured: refractive index 1.66 (hexagonal, at 500 nm, along c, 300 K).", "Measured: refractive index 1.8 (hexagonal (graphite-like), 300 K, infrared).", "Measured: refractive index 2.2 (hexagonal, at 500 nm, in the basal plane, 300 K).", "Measured: refractive index 1.75 (hexagonal (h-BN), along c).", "Measured: refractive index 1.8 (hexagonal).", "Measured: refractive index 2.1 (hexagonal (h-BN), in the basal plane).", "Measured: refractive index 1.66 (hexagonal, along c, nominally at 540-590 nm).", "Measured: size of the birefringence 0.9 (hexagonal layered (hBN), single crystal, at 250 nm, optically negative, imaging spectroscopic ellipsometry)."], "ground_state": {"method": "r²SCAN+rVV10", "program": "dft", "energy_above_hull_meV_per_atom": 14, "magnetic_order": "none"}, "notes_on_the_results": {"notes": ["Every transition is moved up by 0.79 eV, which makes the least direct gap 5.42 eV, as in HSE06. The band gap in HSE06 is 4.76 eV, and without phonons nothing is absorbed between the two.", "The transition across r²SCAN+rVV10's least direct gap, at a point near k = (0.37, 0.27, 0), is weak: its Kane energy 2|p|²/m is 0.98 eV, as a mean over polarisations (1.5 across c and 0.00 along c). The first transition at that point whose mean Kane energy is 1 eV or more lies 0.73 eV higher.", "Some polarisation reaches 1 per μm at 5.42 eV, and at 7.08 eV all of them do, a spread of 1.66 eV. By axis, it is first reached at 5.42 eV across c and 7.08 eV along c.", "Up to 12 eV, the mean ε₂, smoothed, has peaks of 7.4 at 6.6 eV and 3.0 at 11.1 eV.", "The onsets share the error of HSE06's gap. In our tests on crystals other than halides to which it gave 4 to 6 eV, HSE06 missed 14 measured band gaps by 0.4 eV on average, nearly always too narrow, and 28 edges of absorption by as much, either way.", "The remaining notes are on the crystal's structure and ground state.", "The crystal lies 14 meV per atom above another structure of this formula, a measured one (COD 9008997) in space group P6_3/mmc too but with its atoms arranged differently."]}, "run_times": {"this_property": ["HSE06 single point with band energies (4 atoms, 192 k-points, bands at 3 k-points): 7 s on 16 vCPUs (Intel Xeon).", "r²SCAN+rVV10 single point with independent-particle optics, 2 runs (4 atoms, 484 k-points): 3 s (1 k-point for the optics, 8 empty bands) and 9 s (11 empty bands) on 4 vCPUs (AMD EPYC).", "Together these used 2.7 vCPU-minutes."]}}